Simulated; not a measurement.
{"formula": "La3NiIn5", "space_group": "P-62m", "property": "optical response and colour of a metal", "method": {"name": "r²SCAN", "program": "dft", "known_error": "In our tests on 21 metals, its reflectance near 633 nm missed the measured one by 4 percentage points in the median, but by 19 to 28 in copper, TiN and AuAl₂, and in an earlier test by 38 in VN."}, "notes": ["The spectrum is that of independent particles, without local fields or spin–orbit coupling. The free electrons' damping isn't calculated, but taken as 0.1 eV. The transitions between bands are smeared by 0.1 eV, and their lifetimes, which would smooth peaks and dips, are left out.", "A reflectance is a flat surface's at normal incidence, and the colour is that of its mirror reflection in daylight. They and ε are means over polarisations. The film is free-standing and has that mean ε, and the sunlight is AM1.5G. The sphere is far smaller than the wavelength, and a value for a range is a mean over photon energy. The dip is the lowest clear local minimum from 390 to 750 nm, and its place is only rough.", "r²SCAN misplaces the f levels of La, so the transitions from or to them are unreliable.", "The lowest plasmon is taken as the first energy at which ε₁ rises through zero with an ε₂ under 2, or under 5 if that zero is sharp. The strongest peak of energy loss can lie far higher. Over 8 eV ε₁ often grazes zero, so the plasmon can be many eV wide, and another zero could have counted. Its energy hasn't been tested against measurement."], "structure": {"cell": {"a": 7.691, "c": 4.661}, "sites": [["La", "3f", 0.3865, 0, 0], ["Ni", "1a", 0, 0, 0], ["In", "2d", "1/3", "2/3", 0.5], ["In", "3g", 0.7678, 0, 0.5]], "relaxed_in": "r²SCAN", "starting_structure": "a guess, made by putting other elements into a known structure and scaling its cell"}, "values": {"unscreened_plasma_energy_of_free_electrons_eV": 2.12, "least_unscreened_plasma_energy_over_polarisations_eV": 1.95, "polarisation_of_plasmon_and_onset": "across c", "lowest_plasmon_eV": 11.89, "interband_onset_eV": null, "reflectance_percent": {"450 nm": 58, "550 nm": 52, "633 nm": 57, "650 nm": 56}, "permittivity_at_633_nm": {"ε1": 0.97, "ε2": 26}, "dip_in_reflectance": {"wavelength_nm": 540, "reflectance_percent": 52}, "interband_ε2": {"0.5 eV": 34, "0.75 eV": 31, "1 eV": 40, "1.25 eV": 33, "1.5 eV": 29, "2 eV": 26, "3 eV": 11, "5 eV": 8.0}, "colour_CIELAB": {"L*": 79, "a*": 3, "b*": -2, "C*": 4}, "sunlight_absorbed_by_an_opaque_piece_percent": 44, "daylight_through_a_10_nm_film_percent": 21, "width_of_hyperbolic_range_eV": 0.0, "absorption_of_a_small_sphere_in_water_um2_per_um3": {"400 to 700 nm": 15, "700 to 1350 nm": 4.4}, "mean_interband_ε2_from_800_to_2500_nm": 33}, "ground_state": {"method": "r²SCAN", "program": "dft", "energy_above_hull_meV_per_atom": 9, "magnetic_order": "none"}, "notes_on_the_results": {"notes": ["The free electrons' plasma energy is 2.12 eV (2.2 across c and 2.0 along c). The plasmon is given for light polarised across c, where the crystal conducts best. That polarisation's ε₁ first rises through zero at 0.33 eV, but with an ε₂ of 51 that is too damped to count as a plasmon. The lowest zero that is sharp, or has little loss, is the plasmon at 11.89 eV.", "Up to 8 eV, the mean ε₂ of the transitions between bands has a local peak of 40 at 1.0 eV. For light polarised across c, the ε₂ of the transitions between bands is already over 1 at 0.3 eV, the lowest energy that is looked at, so no onset is given. A clear window, in which it stays under 1 just above the plasmon, is looked for only where the plasmon lies under 5 eV.", "At 633 nm, by axis, ε is 0.71 + 31i across c and 1.5 + 17i along c. Depending on the polarisation, it reflects 60% across c and 50% along c, a contrast of 11 points by the unrounded values.", "The absorption of a small sphere of it in water has no strong, clear peak between 0.5 and 5 eV, but rises to 66 μm² per μm³ by 5 eV. The sphere's plasmon needs ε₁ near −3.5 and a small ε₂.", "From 3.15 eV to 3.80 eV, ε₁ is negative for one polarisation and positive for another, and that is the widest of several such stretches. But to count as hyperbolic it has to be larger in size than ε₂ in both, and no such range is 0.05 eV wide. Within that stretch it comes nearest at 3.56 eV, where ε is −3.7 + 12i across c and 2.2 + 10i along c."]}, "run_times": {"this_property": ["r²SCAN single point with independent-particle optics (9 atoms, 360 k-points, 166 bands, k·p interpolation between the k-points): 2.2 min on 4 vCPUs (Intel Xeon)."]}}